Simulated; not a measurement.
{"formula": "BaLa2ZnO5", "space_group": "I4/mcm", "property": "the electronic and static permittivities, Born charges and optical vibrations at Γ", "method": {"name": "the dielectric response, starting from the crystal as relaxed in PBE", "program": "our DFT code", "run_in": "PBE", "as_run": ["Our DFT code calculated the response to a field and the vibrations at Γ by perturbation theory in PBE, for the relaxed crystal. The k-mesh may be coarse for the vibrations. It wasn't refined further, since a small error in their forces would change the static permittivity by under 4%."], "by_quantity": ["birefringence: PBE, of the electrons alone, at long wavelengths; in size", "refractive index: PBE, of the electrons alone, at long wavelengths"], "in_general": "Perturbation theory gives the electronic permittivity and, except in most magnets, the Born charges. Where it can't take the ground state's functional, another stands in. Harmonic vibrations give the ions' part. Against measurements, r²SCAN's electronic permittivity was typically 5% off (HSE06's 2%), at worst 31% high or 66% low, and the top frequency 3%. Across 120 crystals, r²SCAN's static permittivity was typically 4% off below 20, and 21% above. Our DFT code gives the electrons' response and force constants. A repeat uses VASP. Our own scripts take slopes where runs give only forces or Berry phases, impose symmetry and sum rules, find the modes, and apply Gonze and Lee's formulas."}, "notes": ["Our DFT code calculated the response to a field and the vibrations at Γ by perturbation theory in PBE, for the relaxed crystal. The k-mesh may be coarse for the vibrations. It wasn't refined further, since a small error in their forces would change the static permittivity by under 4%."], "values": {"electronic_permittivity": 4.8, "static_permittivity": 41.2, "refractive_index": 2.191, "birefringence": 0.025, "lowest_optical_vibration_at_Γ_in_cm⁻¹": 58, "highest_vibration_at_Γ_without_the_longitudinal_shift_in_cm⁻¹": 595, "highest_vibration_at_Γ_with_the_longitudinal_shift_in_cm⁻¹": 598}, "structure": {"cell": {"a": 6.94, "c": 11.697}, "sites": [["Ba", "4a", 0, 0, 0.25], ["La", "8h", 0.1761, 0.6761, 0], ["Zn", "4b", 0, 0.5, 0.25], ["O", "4c", 0, 0, 0], ["O", "16l", 0.1458, 0.6458, 0.3668]], "relaxed_in": "PBE", "starting_structure": "a measured one from the Crystallography Open Database"}, "notes_on_the_results": {"notes": ["Electronic permittivity ε∞, with the ions held: 4.84 in the plane of a and b and 4.73 along c, with a mean of 4.80. Well below the gap and above the vibrations, the mean gives a refractive index of 2.191, and the birefringence is 0.025, with the lower index for a field along c.", "Born charges in e, as means over directions: Ba +2.73 (principal values +2.55, +2.55 and +3.08), La +4.13 (principal values +3.60, +4.19 and +4.60), Zn +2.02 (principal values +1.71, +1.71 and +2.64), O1 −2.74 (principal values −3.12, −3.12 and −1.98), O2 −2.57 (principal values −3.22, −2.26 and −2.23).", "Static permittivity, with the ions free and the cell held: 45.8 in the plane of a and b and 32.2 along c, with a mean of 41.2. Of the 36.4 that the ions add to the mean, 16.1 comes from the vibration at 117 cm⁻¹ (kinetic energy 43% La, 35% O and 22% Zn), 4.87 from that at 91 cm⁻¹ (69% Ba and 17% O) and 4.82 from that at 147 cm⁻¹ (49% La and 48% O). The lowest vibration that adds 0.1 or more is at 85 cm⁻¹ (71% Ba and 23% La), and adds 2.05. The polar vibrations' mean frequency, weighted by what each adds and taken over inverse squares, is 121 cm⁻¹.", "Optical vibrations at Γ, without the longitudinal shift, run from 58 to 595 cm⁻¹, and number 51. The lowest one's kinetic energy is 77% Ba and 21% La, and the highest one's 100% O. With the field that a long polar wave brings, the highest frequency in any direction is 598 cm⁻¹, and that vibration's kinetic energy is 88% O."]}, "run_times": {"this_calculation": ["Our DFT code, PBE DFPT Γ-point phonons, permittivity and Born charges with their ground state (18 atoms, 32 k-points, 64-point k-mesh for the field's response in a reduced basis): 2.1 min on 16 vCPUs (AMD EPYC)."]}}